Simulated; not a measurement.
{"step": "AlH3Br* → AlH2Br* + H*", "face": "Al₃Sc(111)", "about": "Part of a network of reactions for the thermal atomic layer deposition of Al3Sc on itself. The slab was cut from the crystal at rev-vdW-DF2's lattice (a = 4.094 Å), and is 7.3 Å thick, with its lowest 50% of atoms held and Al and Sc outermost. In rev-vdW-DF2 it had the lowest surface energy of 9 endings of 5 low-index faces that aren't polar, each in its smallest cell, at chemical potentials midway between those of the film's equilibria with its two neighbouring solids. In rev-vdW-DF2's tests of this slab with Cl, CO and an adatom, a finer k-mesh than the energies' moved an energy of adsorption by up to 0.03 eV (2.3%), a wider cell (where the site was the same) by 0.04 eV (2.8%), and more held layers by 0.11 eV (7.6%), where the percentages are of those energies' mean size.", "method": "Plane-wave PAW DFT in our DFT code. rev-vdW-DF2 made the structures and vibrations, from starts that learned potentials proposed, and r²SCAN+rVV10, optB88-vdW and RPBE are single points on those structures. optB88-vdW is close kin to rev-vdW-DF2, so their agreement shows little, and RPBE has no dispersion, so it binds large fragments too weakly. A star marks what is adsorbed. Each fragment is alone in its cell on a clean face, where a film that grows is crowded and rough. Energies are electronic, with no zero-point energy unless they say so. The slab is Al48Sc16, with its lowest 32 atoms held, in a cell of 1.16 nm² by 25 Å, with a dipole correction. Its k-mesh is 2×2 shifted for structures and 3×3 shifted for energies, which are extrapolated from a Gaussian smearing of 0.2 eV. Each energy had a search for lower electronic states. rev-vdW-DF2's also tested for a magnet, and the other methods have spin only where it found one. Wavenumbers are with the slab held still, so by the reduced mass the stretch of a bond to one of its atoms is too low, by up to about half where that atom is much the lighter. Reactants and products are each at their lowest found, and apart, from runs that aren't among those timed here. Atoms count as bonded within 1.22 times the sum of their covalent radii plus 0.1 Å, and hollows of different stacking aren't told apart.", "search": "The learned potential PET-MAD began 18 scans and 40 guesses with the bonds half made, and refined the lowest, which it also tried at 24 other places. Another learned potential climbed from 32 copies of the lowest tops. DFT tried 2 of the lowest paths, and a lower one may exist. Moves between sites and conformers are taken to be faster than the step. One calculator jumped between all these structures, which is the likely cause of any warning on its trajectory's energy.", "known_errors": ["Against 15 barriers of small molecules on Ru, Rh, Ir and NiAl, derived from measurements (three are those of functionals that match molecular beams, one of them RPBE), the mean absolute error was 0.41 eV (46% of the mean size) in rev-vdW-DF2, 0.50 (55%) in r²SCAN+rVV10, 0.35 (39%) in optB88-vdW and 0.16 (18%) in RPBE. On average rev-vdW-DF2 put the 7 from the gas 0.56 eV (77%) too low, the 5 splittings on the surface 0.29 eV (31%) too low and the 3 recombinations 0.28 eV (22%) too high. In rev-vdW-DF2, 29 differences between them of over 0.2 eV (0.87 on average) were 58% off, and 86% had the right sign. So rev-vdW-DF2 missed our pass mark (0.2 eV and 25%, with differences under 50% off and 85% right in sign). RPBE met it. Trends between faces are barely tested. No measured case had a halogen, a precursor or a large ligand, or was on Mo or a silicide.", "In all 26 whole reactions that were checked against tabulated enthalpies (of metal halides, carbonyls and RuO₄), all four methods put the way from the gaseous precursor to the film too far uphill, by a mean 1.6 to 1.9 eV a molecule (47% to 57% of the mean size). Their spread doesn't show this error, and how it's shared among the steps is unknown.", "A random 162 steps were searched again on PET-MAD alone, about three times as hard and from another seed. In rev-vdW-DF2 its top was over 0.1 eV lower (about 14% of a typical barrier) in 24, and that much higher in 11. Only 10 of the lower ones were converged saddles that lead to the products, and those were at most 0.5 eV lower.", "As a test of the program alone, VASP made r²SCAN+rVV10 single points on the same structures for 1099 steps of smaller fragments without spin. Its barriers differed from our DFT code's by a mean 0.004 eV (0.6% of their mean size), and by at most 0.03."], "outcome": "The top is a saddle that was converged on DFT's forces, with a negative curvature along its mode. DFT relaxations from its two sides gave the structures before and after it. Those could stop at 0.05 eV/Å, so either may be a shelf and no true minimum. The saddle's mode hardly changes the reacting Al–H distance, so it's mainly another motion, such as a turn, a slide or an approach to the slab.", "top_above_the_reactants_eV": {"rev-vdW-DF2": 0.01, "r²SCAN+rVV10": -0.1, "optB88-vdW": 0.05, "RPBE": -0.09, "range": "0.15 eV, of values near zero (0.15 eV without RPBE)"}, "reaction_energy_eV": {"rev-vdW-DF2": -0.45, "r²SCAN+rVV10": -0.57, "optB88-vdW": -0.41, "RPBE": -0.4, "range": "0.17 eV, 37% of their mean size (0.16 eV without RPBE)", "signs": "agree"}, "rates": {"about": "By transition-state theory, at kT/h over the highest in free energy of the top and the two sides, with no tunnelling, diffusion or count of equivalent paths. Where two fragments meet, a constant is per site, and is to be multiplied by both coverages. The adsorbate's atoms vibrate harmonically on a rigid slab, with imaginary modes and those under 50 cm⁻¹ raised to that, which understates the entropy of what is loosely bound.", "°C": [200, 300, 400], "forward": {"rev-vdW-DF2_zero_point_change_to_the_top_eV": -0.01, "rev-vdW-DF2_prefactor_over_the_top_at_300_°C_per_s": "4.9e+11", "log10_rate_constant_per_s": {"rev-vdW-DF2": [11.7, 11.6, 11.6], "r²SCAN+rVV10": [12.8, 12.6, 12.5], "optB88-vdW": [11.2, 11.3, 11.3], "RPBE": [12.7, 12.5, 12.4], "range": [1.6, 1.3, 1.2], "range_without_RPBE": [1.6, 1.3, 1.2]}}, "backward": {"rev-vdW-DF2_zero_point_change_to_the_top_eV": 0.03, "rev-vdW-DF2_prefactor_over_the_top_at_300_°C_per_s": "1.2e+12", "log10_rate_constant_per_s": {"rev-vdW-DF2": [6.9, 7.7, 8.4], "r²SCAN+rVV10": [6.8, 7.7, 8.3], "optB88-vdW": [6.9, 7.8, 8.4], "RPBE": [8.5, 9.1, 9.5], "range": [1.7, 1.4, 1.2], "range_without_RPBE": [0.1, 0.1, 0.1]}}}, "in_rev-vdW-DF2": {"apart": {"AlH3Br*": "Al to 1 Sc; H to 1 Sc; H to 1 Al and 1 Sc", "AlH2Br*": "Al to 2 Al and 1 Sc; Br to 1 Sc; H to 1 Al", "H*": "H to 2 Al and 1 Sc"}, "along_the_path": {"before": {"eV_against_the_top_on_the_structures_mesh": 0.0, "parting_Al1–H5_Å": 1.75, "bonded": "Al to 2 Al and 1 Sc; H to 1 Al (×2); H to 1 Sc"}, "top": {"eV_against_the_top_on_the_structures_mesh": 0.0, "parting_Al1–H5_Å": 1.8, "bonded": "Al to 2 Al and 1 Sc; H to 1 Al (×2); H to 1 Sc"}, "after": {"eV_against_the_top_on_the_structures_mesh": -0.42, "parting_Al1–H5_Å": 3.03, "bonded": "Al to 2 Al and 1 Sc; H to 1 Al; H to 1 Sc; H to 2 Al and 1 Sc"}}, "at_the_top": {"bonds_to_the_slab_Å": {"Al1–Al(s)": [2.71, 2.81], "Al1–Sc(s)": [2.96], "H3–Al(s)": [1.8], "H4–Sc(s)": [2.02], "H5–Al(s)": [1.75]}, "own_bonds_Å": {"Al1–Br2": 2.28, "Al1–H3": 1.73, "Al1–H4": 1.67, "Al1–H5": 1.8}, "bader_charge_e": -1.13, "bader_charges_e": {"Al1": 2.11, "Br2": -0.76, "H3": -0.84, "H4": -0.75, "H5": -0.89}, "work_function_eV": {"clean": 4.43, "with_it": 5.03}, "d_band_centre_of_the_bonded_atoms_when_clean_eV": 1.95, "largest_move_of_a_slab_atom_Å": 0.13, "wavenumbers_cm-1": "15 33 81 168 188 371 419 458 568 911 1067 1102 1236 1330 1521", "structure_Å": "Al1 0.00 0.00 2.17; Br2 -0.07 0.39 4.42; H3 1.54 -0.68 1.79; H4 -1.26 -1.03 1.81; H5 0.46 1.64 1.60; Sc(s) -1.45 -1.01 -0.20; Al(s) 1.47 -1.08 0.03; Al(s) -0.09 1.54 -0.06"}}, "notes": ["In r²SCAN+rVV10, RPBE the top lies below the reactants or the products, so the barrier is only the rise to the higher of those."], "doubts": ["Some of these results are doubtful; see the notes after them."], "notes_on_the_results": {"doubts": ["On a rigid slab the saddle has no imaginary mode, so its lowest one is left out of the rates."]}, "run_times": ["a search for a fragment's poses with the learned potential PET-MAD (69 atoms): 225 s on 16 vCPUs (AMD EPYC).", "a search for a step's saddles with the learned potential PET-MAD (69 atoms): 1,353 s on 16 vCPUs (AMD EPYC).", "rev-vdW-DF2 search for a saddle and its ends in our DFT code, with the learned potential PET-MAD choosing the steps (69 atoms): 399 s on 16 vCPUs (AMD EPYC).", "rev-vdW-DF2 relaxation of a slab in our DFT code (64 atoms): 17 s on 16 vCPUs (AMD EPYC).", "rev-vdW-DF2 single point on a slab in our DFT code, with a search for lower electronic states, 3 runs (64 to 69 atoms): 14 to 191 s each on 16 vCPUs (AMD EPYC).", "r²SCAN+rVV10 single point on a slab in our DFT code, with a search for lower electronic states, 2 runs (64 to 69 atoms): 59 to 84 s each on 16 vCPUs (AMD EPYC).", "optB88-vdW single point on a slab in our DFT code, with a search for lower electronic states, 2 runs (64 to 69 atoms): 23 to 52 s each on 16 vCPUs (AMD EPYC).", "RPBE single point on a slab in our DFT code, with a search for lower electronic states, 2 runs (64 to 69 atoms): 12 to 29 s each on 16 vCPUs (AMD EPYC).", "searches for saddles and their ends with a learned potential, and not DFT (69 atoms): 16 s on one shared H100.", "rev-vdW-DF2 force constants of an adsorbate by finite differences in our DFT code (69 atoms): 333 s on 16 vCPUs (AMD EPYC)."]}